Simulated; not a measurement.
{"formula": "HfZr3In2C2", "space_group": "P3m1", "property": "optical response and colour of a metal", "method": {"name": "r²SCAN", "program": "dft", "known_error": "In our tests on 21 metals, its reflectance near 633 nm missed the measured one by 4 percentage points in the median, but by 19 to 28 in copper, TiN and AuAl₂, and in an earlier test by 38 in VN."}, "notes": ["The spectrum is that of independent particles, without local fields or spin–orbit coupling. The free electrons' damping isn't calculated, but taken as 0.1 eV. The transitions between bands are smeared by 0.1 eV, and their lifetimes, which would smooth peaks and dips, are left out.", "A reflectance is a flat surface's at normal incidence, and the colour is that of its mirror reflection in daylight. They and ε are means over polarisations. The film is free-standing and has that mean ε, and the sunlight is AM1.5G. The sphere is far smaller than the wavelength, and a value for a range is a mean over photon energy.", "The lowest plasmon is taken as the first energy at which ε₁ rises through zero with an ε₂ under 2, or under 5 if that zero is sharp. The strongest peak of energy loss can lie far higher. Over 8 eV ε₁ often grazes zero, so the plasmon can be many eV wide, and another zero could have counted. Its energy hasn't been tested against measurement."], "structure": {"cell": {"a": 3.351, "c": 14.979}, "sites": [["Hf", "1a", 0, 0, 0], ["Zr", "1a", 0, 0, 0.3341], ["Zr", "1b", "1/3", "2/3", 0.4996], ["Zr", "1b", "1/3", "2/3", 0.8364], ["In", "1a", 0, 0, 0.6683], ["In", "1b", "1/3", "2/3", 0.166], ["C", "1c", "2/3", "1/3", 0.4169], ["C", "1c", "2/3", "1/3", 0.9209]], "relaxed_in": "r²SCAN", "starting_structure": "a calculated one from the Open Quantum Materials Database"}, "values": {"unscreened_plasma_energy_of_free_electrons_eV": 3.88, "least_unscreened_plasma_energy_over_polarisations_eV": 1.74, "polarisation_of_plasmon_and_onset": "across c", "lowest_plasmon_eV": 15.51, "interband_onset_eV": null, "reflectance_percent": {"450 nm": 47, "550 nm": 51, "633 nm": 50, "650 nm": 50}, "permittivity_at_633_nm": {"ε1": 5.1, "ε2": 18}, "interband_ε2": {"0.5 eV": 21, "0.75 eV": 22, "1 eV": 26, "1.25 eV": 18, "1.5 eV": 18, "2 eV": 18, "3 eV": 12, "5 eV": 9.4}, "colour_CIELAB": {"L*": 76, "a*": -3, "b*": 3, "C*": 4}, "sunlight_absorbed_by_an_opaque_piece_percent": 48, "daylight_through_a_10_nm_film_percent": 24, "width_of_hyperbolic_range_eV": 0.0, "absorption_of_a_small_sphere_in_water_um2_per_um3": {"400 to 700 nm": 15, "700 to 1350 nm": 5.4}, "mean_interband_ε2_from_800_to_2500_nm": 21}, "ground_state": {"method": "r²SCAN", "program": "dft", "energy_above_hull_meV_per_atom": 1, "magnetic_order": "none"}, "notes_on_the_results": {"notes": ["The free electrons' plasma energy is 3.88 eV (4.6 across c and 1.7 along c). The plasmon is given for light polarised across c, where the crystal conducts best. That polarisation's ε₁ first rises through zero at 0.91 eV, but with an ε₂ of 30 that is too damped to count as a plasmon. The lowest zero that is sharp, or has little loss, is the plasmon at 15.51 eV.", "Up to 8 eV, the mean ε₂ of the transitions between bands has local peaks of 26 at 1.0 eV and 13 at 4.4 eV. For light polarised across c, the ε₂ of the transitions between bands is already over 1 at 0.3 eV, the lowest energy that is looked at, so no onset is given. A clear window, in which it stays under 1 just above the plasmon, is looked for only where the plasmon lies under 5 eV.", "At 633 nm, depending on the polarisation, it reflects 51% across c and 46% along c, a contrast of 5 points.", "The absorption of a small sphere of it in water has no strong, clear peak between 0.5 and 5 eV, but rises to 46 μm² per μm³ by 5 eV. The sphere's plasmon needs ε₁ near −3.5 and a small ε₂.", "From 0.31 eV to 0.91 eV, ε₁ is negative for one polarisation and positive for another, and that is the widest of several such stretches. But to count as hyperbolic it has to be larger in size than ε₂ in both, and no such range is 0.05 eV wide. Within that stretch it comes nearest at 0.62 eV, where ε is −24 + 31i across c and 15 + 21i along c."]}, "run_times": {"this_property": ["r²SCAN single point with independent-particle optics (8 atoms, 441 k-points, 113 bands, k·p interpolation between the k-points): 88 s on 4 vCPUs (AMD EPYC)."]}}